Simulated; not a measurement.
{"formula": "FrAmCl6", "space_group": "R-3m", "property": "magnetic ground state among collinear orders", "method": {"name": "r²SCAN+rVV10", "program": "dft", "known_error": "On compounds of Ce, Yb and the actinides in our tests, it told rightly whether a magnet has a net moment or is an antiferromagnet in 29 of 41, and gave moments to 30 of 43 that have no magnetic order."}, "notes": ["The moments are spins alone, and a site's is that within a sphere whose radius is about 0.4 of its atom's shortest bond.", "The values with spin–orbit coupling rest on a further run, with no atom moved and the spins started along c. All the others leave it out.", "Nearly all the compounds of Am and Fr from which the hull is built are copies of like elements' compounds, so a missing competing phase is likelier than usual.", "A partly filled 5f shell has several states in r²SCAN, and a calculation can end in one that is up to 0.1 eV per atom above the lowest, with another gap and another ranking of the magnetic orders. In our tests against measurement, r²SCAN bound trivalent americium too weakly, by about 0.8 eV for each Am atom, and tetravalent by 0.4. So it can make americium divalent where it really isn't.", "The moments on americium are the spins alone, without the orbital moment. In trivalent americium, the usual kind, the orbital moment cancels the spin, so americium may really have no moment.", "r²SCAN puts the filled 5f levels of americium too high and the empty ones too low, so the real gap may be much wider than r²SCAN's, as it was by 1.5 to 2 eV in our tests of three dioxides."], "caution": "Some of these results are doubtful; see the notes after them.", "values": {"magnetic_order": "antiferromagnetic", "kind_of_order_is_decided_in_this_method": true, "net_moment_μB_per_formula_unit": 0.0, "site_moments_μB": {"Am": [4.72, -4.72], "Cl": [0.14, -0.14]}, "with_spin_orbit": {"sizes_of_spin_moments_μB": {"Am": 4.45}}, "without_it_on_the_same_k_points": {"sizes_of_spin_moments_μB": {"Am": 4.72}}, "list_of_orders": [{"order": "the ground state's order (spins opposed in 2/3 of the Am–Am pairs at 6.46 Å)", "energy_meV_per_magnetic_atom": -7.5}, {"order": "spins opposed in 1/3 of the Am–Am pairs at 6.46 Å", "energy_meV_per_magnetic_atom": -6.8}, {"order": "spins opposed in all of the Am–Am pairs at 6.46 Å", "energy_meV_per_magnetic_atom": -1.8}, {"order": "parallel spins", "energy_meV_per_magnetic_atom": 0}]}, "structure": {"cell": {"a": 9.871, "c": 9.12}, "sites": [["Fr", "3a", 0, 0, 0], ["Am", "3b", 0, 0, 0.5], ["Cl", "18h", 0.1191, 0.8809, 0.6621]], "relaxed_in": "r²SCAN+rVV10", "starting_structure": "a guess, made by putting other elements into another crystal's structure, with its cell estimated from like compounds, by learned potentials and a fit to DFT's volumes"}, "ground_state": {"method": "r²SCAN+rVV10", "program": "dft", "energy_above_hull_meV_per_atom": 89}, "notes_on_the_results": {"notes": ["By their coarse meshes of k-points, the list's energies can be several meV off.", "Spins are opposed in 2/3 of the Am–Am pairs at 6.46 Å and in 2/3 at 8.33 Å. The spins form alternating (110) layers, 4.9 Å apart. With its spins parallel, the net moment is 4.00 μB per formula unit, which counts the spin outside the spheres too.", "This is the lowest state found from four collinear starts. The list's distances and energies, per Am, are from rougher runs with fewer k-points, on the structure relaxed from parallel spins. With the full k-points, and relaxed only where that promised a gain, this state lies 7.6 meV per Am below parallel spins. Relaxing this order promised next to no gain, so its structure is the one to which the parallel start relaxed."]}}